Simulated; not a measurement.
{"material": "HfB₂ on 3C-SiC(110)", "family": "contacts to silicon carbide", "design": {"semiconductor": "3C-SiC", "face": "(110)", "contact": "HfB2"}, "name": "HfB₂ on 3C-SiC(110)", "semiconductor": "3C-SiC", "semiconductor_face": "(110)", "contact": "HfB2", "contact_structure": "AlB₂ type", "contact_space_group": "P6/mmm", "spin": "none, so any magnetic order is left out", "terminating_element": null, "segregated_element": null, "method": "Periodic cells of alternating semiconductor and contact, each with two interfaces and its own orientation of the contact, which takes the strain. The learned potential PET-MAD chose each cell's endings and arrangement. Our DFT code then relaxed all but the semiconductor's middle in r²SCAN (PAW, 480 eV). A barrier joins r²SCAN's Fermi level to the bulk's HSE06 band edges through the electrostatic potential in that middle, with spin–orbit coupling in the valence edge. It and the interface energy are means of the cell's two interfaces. The interface energy is against the bulk semiconductor and the strained contact, whose strain energy is the learned potential's, at the chemical potentials given, which are in the middle of any range that is left free, and against the pure element for any added atoms. That with no reservoir has each cell at the potentials that favour it least, of those that the two crystals allow. A relaxation has settled once its forces are under 0.12 eV/Å and the next step promises under 0.03 eV, or once they are under 0.35 eV/Å and two steps have gained under 0.03 eV.", "check_against_measurements": {"summary": "This method failed its comparison with measurements on such contacts. Against 8 published barriers of cleanly laid or reacted contacts on bare 6H-SiC, it was 0.39 eV off (root mean square), and 0.18 eV too high on average. Seven more, on oxygen-covered 3C-SiC, were 0.71 eV too low. Over all 15, the difference between two contacts was 0.51 eV off, which is worse than the 0.41 eV of predicting none, and had the right sign in only 12 of 23 pairs that differ by 0.2 eV or more. Most compounds, and interface energies, are unchecked. The calculated gaps are 0.11 to 0.14 eV under the measured ones in Hara's thesis (Kyoto University). So these values are this method's, and aren't known to be a real contact's.", "properties": {}}, "notes": ["with one cell, the barrier is that of the arrangement found, and another search could give a different one", "every interface is clean and at 0 K; the search lets the outer 3 to 4 Å of each crystal mix, which for a reactive metal can take up most or all of the contact, as that may be only 11 Å thick", "the search is short and can miss the lowest arrangement, and the barriers have no image lowering or band bending", "the k-mesh is shifted to leave out the zone's centre, so states at a band's very edge aren't sampled; a negative barrier means that the Fermi level lies in the band, and its size is rough", "VASP supplied the band edges' small steps from the k-mesh to the true extrema, and the spin–orbit shift"], "electron_barrier_eV": 0.82, "hole_barrier_eV": 1.4, "hse06_band_gap_eV": 2.22, "interface_energy_J_per_m2": 3.07, "interface_energy_with_no_reservoir_J_per_m2": 3.43, "values_are": "means over the cells", "cells_without_a_result": 0, "barrier_standard_error_eV": 0.27, "barrier_standard_error_is": "from the 0.27 eV by which such a contact's cells usually scatter", "chemical_potentials_against_the_elements_eV": {"Si": -0.36, "C": -0.36, "Hf": -1.6, "B": -0.8}, "cells": [{"contact_face": "(10-11)", "contact_strains_percent": [-1.4, -1.8], "area_angstrom2": 53.6, "formula": "C60B45Hf24Si60", "electron_barrier_eV": 0.82, "hole_barrier_eV": 1.4, "interface_energy_J_per_m2": 3.07, "k_mesh": [4, 4, 1], "largest_force_eV_per_angstrom": 0.042, "relaxation_settled": true, "thickest_mixed_layer_angstrom": 0.0, "contact_atoms": 69, "contact_atoms_over_3.6_angstrom_from_the_semiconductors": 48, "structure_from_the_learned_potential": {"lattice_angstrom": [[6.157, 0.0, 0.0], [0.0, 8.707, 0.0], [1.534, -0.452, 36.297]], "species": ["B", "B", "B", "B", "Hf", "Hf", "Hf", "Hf", "B", "B", "B", "B", "B", "B", "B", "B", "Hf", "Hf", "Hf", "Hf", "B", "B", "C", "C", "Si", "Si", "Si", "Si", "C", "C", "Si", "Si", "C", "C", "C", "C", "Si", "Si", "C", "C", "Si", "Si", "Si", "Si", "C", "C", "Si", "C", "Si", "C", "Si", "C", "Si", "C", "Si", "C", "Si", "C", "Si", "C", "Si", "C", "Si", "C", "Si", "C", "Si", "C", "Si", "C", "Si", "C", "Si", "C", "Si", "C", "Si", "C", "Si", "C", "Si", "C", "Si", "C", "Si", "C", "Si", "C", "Si", "C", "Si", "C", "Si", "C", "Si", "C", "Si", "C", "Si", "C", "Si", "C", "Si", "C", "Si", "C", "Si", "C", "Si", "C", "Si", "Si", "C", "C", "Si", "Si", "C", "C", "C", "C", "Si", "Si", "C", "C", "Si", "Si", "C", "C", "Si", "Si", "Si", "C", "C", "Si", "C", "C", "Si", "Si", "C", "Si", "Si", "C", "B", "B", "B", "Hf", "Hf", "Hf", "Hf", "B", "B", "B", "B", "B", "B", "B", "B", "Hf", "Hf", "Hf", "Hf", "B", "B", "B", "B", "B", "B", "B", "B", "Hf", "Hf", "Hf", "Hf", "B", "B", "B", "B", "B", "B", "B", "B", "Hf", "Hf", "Hf", "Hf", "B", "B", "B", "B"], "cartesian_positions_angstrom": [[3.081, 1.935, -14.486], [0.002, 1.935, -14.486], [1.542, 6.297, -14.47], [4.62, 6.297, -14.47], [3.08, 4.392, -14.177], [0.002, 4.392, -14.178], [1.542, 0.034, -14.077], [4.62, 0.034, -14.077], [1.541, 2.467, -13.788], [4.62, 2.467, -13.788], [3.08, 6.85, -13.722], [0.002, 6.851, -13.722], [1.541, 3.605, -12.44], [4.62, 3.605, -12.44], [3.078, 7.977, -12.282], [-0.0, 7.977, -12.282], [4.62, 6.083, -11.939], [1.542, 6.083, -11.939], [3.08, 1.783, -11.923], [0.002, 1.783, -11.923], [3.08, 4.116, -11.835], [0.001, 4.116, -11.835], [1.541, 1.011, -10.173], [4.62, 1.011, -10.173], [3.08, 8.533, -10.124], [0.001, 8.533, -10.124], [3.078, 4.51, -9.899], [-0.001, 4.51, -9.899], [4.617, 5.515, -9.813], [1.538, 5.514, -9.813], [1.539, 2.124, -8.585], [4.618, 2.125, -8.586], [0.0, 3.216, -8.516], [3.078, 3.216, -8.516], [3.078, 7.64, -8.452], [-0.0, 7.64, -8.452], [4.618, 6.567, -8.38], [1.54, 6.567, -8.38], [1.539, 1.11, -6.964], [4.618, 1.11, -6.965], [3.079, 4.326, -6.933], [-0.0, 4.325, -6.933], [3.079, 0.038, -6.937], [0.0, 0.038, -6.937], [4.618, 5.427, -6.888], [1.539, 5.426, -6.888], [4.618, 6.533, -5.377], [3.079, 3.256, -5.388], [4.618, 2.174, -5.401], [3.078, 7.629, -5.4], [1.539, 6.532, -5.378], [6.157, 3.256, -5.388], [1.54, 2.175, -5.401], [6.157, 7.629, -5.4], [0.0, 0.0, -3.848], [4.618, 5.442, -3.848], [0.0, 4.354, -3.848], [4.618, 1.088, -3.848], [3.079, 0.0, -3.848], [1.539, 5.442, -3.848], [3.079, 4.354, -3.848], [1.539, 1.088, -3.848], [1.539, 2.177, -2.309], [0.0, 7.619, -2.309], [1.539, 6.531, -2.309], [0.0, 3.265, -2.309], [4.618, 2.177, -2.309], [3.079, 7.619, -2.309], [4.618, 6.531, -2.309], [3.079, 3.265, -2.309], [3.079, 4.354, -0.77], [1.539, 1.088, -0.77], [3.079, 0.0, -0.77], [1.539, 5.442, -0.77], [6.157, 4.354, -0.77], [4.618, 1.088, -0.77], [6.157, 0.0, -0.77], [4.618, 5.442, -0.77], [4.618, 6.531, 0.77], [3.079, 3.265, 0.77], [4.618, 2.177, 0.77], [3.079, 7.619, 0.77], [1.539, 6.531, 0.77], [0.0, 3.265, 0.77], [1.539, 2.177, 0.77], [0.0, 7.619, 0.77], [0.0, 0.0, 2.309], [4.618, 5.442, 2.309], [0.0, 4.354, 2.309], [4.618, 1.088, 2.309], [3.079, 0.0, 2.309], [1.539, 5.442, 2.309], [3.079, 4.354, 2.309], [1.539, 1.088, 2.309], [1.539, 2.177, 3.848], [0.0, 7.619, 3.848], [1.539, 6.531, 3.848], [0.0, 3.265, 3.848], [4.618, 2.177, 3.848], [3.079, 7.619, 3.848], [4.618, 6.531, 3.848], [3.079, 3.265, 3.848], [3.078, 4.35, 5.396], [1.539, 1.09, 5.39], [3.079, 0.003, 5.388], [1.539, 5.439, 5.382], [0.0, 4.35, 5.396], [4.618, 1.092, 5.392], [-0.0, 0.002, 5.388], [4.618, 5.438, 5.384], [1.539, 6.528, 6.919], [4.618, 6.524, 6.924], [3.08, 7.621, 6.924], [-0.002, 7.621, 6.924], [1.539, 2.174, 6.94], [4.618, 2.179, 6.943], [3.076, 3.26, 6.941], [0.002, 3.26, 6.942], [1.539, 5.431, 8.444], [4.618, 5.419, 8.448], [6.151, 0.017, 8.457], [3.084, 0.017, 8.457], [1.539, 1.096, 8.484], [4.618, 1.11, 8.494], [3.075, 4.339, 8.493], [0.004, 4.339, 8.493], [6.141, 7.589, 9.955], [3.093, 7.588, 9.955], [1.539, 6.535, 9.962], [4.618, 6.494, 9.983], [1.539, 2.159, 10.077], [0.009, 3.253, 10.077], [3.069, 3.254, 10.078], [4.617, 2.184, 10.09], [1.538, 5.502, 11.451], [4.618, 5.422, 11.473], [6.149, 8.632, 11.498], [3.087, 8.631, 11.498], [1.54, 1.025, 11.55], [0.044, 4.444, 11.592], [3.034, 4.446, 11.592], [4.618, 1.109, 11.607], [1.534, 3.516, 13.378], [6.152, 7.926, 13.396], [3.079, 7.928, 13.396], [3.041, 1.661, 13.485], [0.03, 1.659, 13.488], [4.615, 6.034, 13.558], [1.537, 6.06, 13.588], [3.036, 4.126, 13.905], [0.035, 4.128, 13.908], [1.537, 8.471, 14.073], [4.615, 8.444, 14.079], [4.614, 0.932, 15.361], [3.078, 5.267, 15.367], [6.152, 5.267, 15.368], [1.536, 0.91, 15.397], [4.613, 3.365, 15.665], [1.536, 3.365, 15.732], [6.153, 7.71, 15.802], [3.076, 7.71, 15.802], [6.152, 1.465, 16.081], [3.075, 1.464, 16.081], [4.614, 5.792, 16.095], [1.536, 5.802, 16.109], [-0.01, 2.563, 17.51], [3.082, 2.563, 17.51], [1.536, 6.905, 17.554], [4.615, 6.904, 17.549], [3.077, 5.008, 17.878], [-0.006, 5.008, 17.878], [4.615, 0.66, 17.896], [1.536, 0.661, 17.9], [1.536, 3.104, 18.231], [4.614, 3.107, 18.219], [3.076, 7.452, 18.267], [6.153, 7.452, 18.267], [1.536, 4.202, 19.656], [4.615, 4.202, 19.656], [3.076, 8.546, 19.693], [-0.004, 8.546, 19.693], [4.614, 6.649, 20.046], [1.536, 6.65, 20.046], [-0.004, 2.286, 20.006], [3.076, 2.286, 20.006], [3.075, 4.75, 20.375], [6.153, 4.75, 20.375], [4.614, 0.377, 20.405], [1.536, 0.377, 20.406]]}, "structure_relaxed_in_r2scan": {"lattice_angstrom": [[6.157, 0.0, 0.0], [0.0, 8.707, 0.0], [1.536, -0.378, 36.381]], "species": ["B", "B", "B", "B", "Hf", "Hf", "Hf", "Hf", "B", "B", "B", "B", "B", "B", "B", "B", "Hf", "Hf", "Hf", "Hf", "B", "B", "C", "C", "Si", "Si", "Si", "Si", "C", "C", "Si", "Si", "C", "C", "C", "C", "Si", "Si", "C", "C", "Si", "Si", "Si", "Si", "C", "C", "Si", "C", "Si", "C", "Si", "C", "Si", "C", "Si", "C", "Si", "C", "Si", "C", "Si", "C", "Si", "C", "Si", "C", "Si", "C", "Si", "C", "Si", "C", "Si", "C", "Si", "C", "Si", "C", "Si", "C", "Si", "C", "Si", "C", "Si", "C", "Si", "C", "Si", "C", "Si", "C", "Si", "C", "Si", "C", "Si", "C", "Si", "C", "Si", "C", "Si", "C", "Si", "C", "Si", "C", "Si", "C", "Si", "Si", "C", "C", "Si", "Si", "C", "C", "C", "C", "Si", "Si", "C", "C", "Si", "Si", "C", "C", "Si", "Si", "Si", "C", "C", "Si", "C", "C", "Si", "Si", "C", "Si", "Si", "C", "B", "B", "B", "Hf", "Hf", "Hf", "Hf", "B", "B", "B", "B", "B", "B", "B", "B", "Hf", "Hf", "Hf", "Hf", "B", "B", "B", "B", "B", "B", "B", "B", "Hf", "Hf", "Hf", "Hf", "B", "B", "B", "B", "B", "B", "B", "B", "Hf", "Hf", "Hf", "Hf", "B", "B", "B", "B"], "cartesian_positions_angstrom": [[3.079, 1.911, -14.532], [0.001, 1.918, -14.534], [1.54, 6.263, -14.495], [4.619, 6.263, -14.495], [3.079, 4.369, -14.202], [0.001, 4.369, -14.202], [1.539, 0.002, -14.092], [4.62, 0.002, -14.092], [1.54, 2.433, -13.817], [4.619, 2.433, -13.817], [3.079, 6.813, -13.737], [0.001, 6.81, -13.734], [1.542, 3.579, -12.482], [4.617, 3.579, -12.482], [3.079, 7.937, -12.303], [0.001, 7.936, -12.308], [4.618, 6.014, -11.947], [1.54, 6.014, -11.947], [3.079, 1.748, -11.944], [0.001, 1.75, -11.94], [3.079, 4.087, -11.861], [0.001, 4.082, -11.858], [1.539, 1.013, -10.146], [4.619, 1.013, -10.146], [3.079, 8.559, -10.087], [0.001, 8.558, -10.084], [3.079, 4.513, -9.906], [0.001, 4.509, -9.905], [4.619, 5.511, -9.814], [1.539, 5.512, -9.814], [1.54, 2.128, -8.57], [4.619, 2.127, -8.57], [0.0, 3.218, -8.521], [3.079, 3.219, -8.524], [3.079, 7.636, -8.445], [0.0, 7.636, -8.443], [4.618, 6.569, -8.382], [1.54, 6.568, -8.382], [1.54, 1.108, -6.954], [4.618, 1.108, -6.954], [3.079, 4.332, -6.938], [0.0, 4.332, -6.937], [3.079, 0.034, -6.931], [0.0, 0.035, -6.931], [4.618, 5.43, -6.892], [1.54, 5.43, -6.891], [4.618, 6.53, -5.377], [3.079, 3.26, -5.39], [4.618, 2.177, -5.4], [3.079, 7.626, -5.396], [1.54, 6.53, -5.377], [6.157, 3.26, -5.39], [1.54, 2.177, -5.401], [6.157, 7.626, -5.396], [0.0, 0.0, -3.848], [4.618, 5.442, -3.848], [0.0, 4.354, -3.848], [4.618, 1.088, -3.848], [3.079, 0.0, -3.848], [1.539, 5.442, -3.848], [3.079, 4.354, -3.848], [1.539, 1.088, -3.848], [1.539, 2.177, -2.309], [0.0, 7.619, -2.309], [1.539, 6.531, -2.309], [0.0, 3.265, -2.309], [4.618, 2.177, -2.309], [3.079, 7.619, -2.309], [4.618, 6.531, -2.309], [3.079, 3.265, -2.309], [3.079, 4.354, -0.77], [1.539, 1.088, -0.77], [3.079, 0.0, -0.77], [1.539, 5.442, -0.77], [6.157, 4.354, -0.77], [4.618, 1.088, -0.77], [6.157, 0.0, -0.77], [4.618, 5.442, -0.77], [4.618, 6.531, 0.77], [3.079, 3.265, 0.77], [4.618, 2.177, 0.77], [3.079, 7.619, 0.77], [1.539, 6.531, 0.77], [0.0, 3.265, 0.77], [1.539, 2.177, 0.77], [0.0, 7.619, 0.77], [0.0, 0.0, 2.309], [4.618, 5.442, 2.309], [0.0, 4.354, 2.309], [4.618, 1.088, 2.309], [3.079, 0.0, 2.309], [1.539, 5.442, 2.309], [3.079, 4.354, 2.309], [1.539, 1.088, 2.309], [1.539, 2.177, 3.848], [0.0, 7.619, 3.848], [1.539, 6.531, 3.848], [0.0, 3.265, 3.848], [4.618, 2.177, 3.848], [3.079, 7.619, 3.848], [4.618, 6.531, 3.848], [3.079, 3.265, 3.848], [3.078, 4.35, 5.393], [1.539, 1.088, 5.388], [3.079, 0.0, 5.385], [1.539, 5.439, 5.382], [0.0, 4.35, 5.393], [4.618, 1.09, 5.39], [-0.001, 0.0, 5.385], [4.618, 5.438, 5.383], [1.539, 6.525, 6.916], [4.617, 6.521, 6.92], [3.08, 7.616, 6.92], [-0.002, 7.616, 6.92], [1.539, 2.169, 6.935], [4.617, 2.174, 6.937], [3.076, 3.257, 6.94], [0.002, 3.257, 6.94], [1.538, 5.433, 8.444], [4.617, 5.419, 8.448], [6.15, 0.007, 8.453], [3.084, 0.007, 8.453], [1.538, 1.086, 8.473], [4.617, 1.101, 8.48], [3.074, 4.341, 8.486], [0.003, 4.341, 8.486], [6.141, 7.59, 9.96], [3.093, 7.59, 9.96], [1.538, 6.538, 9.96], [4.617, 6.499, 9.974], [1.538, 2.144, 10.056], [0.006, 3.239, 10.066], [3.07, 3.239, 10.067], [4.617, 2.167, 10.066], [1.538, 5.487, 11.44], [4.617, 5.408, 11.461], [6.155, 8.634, 11.492], [3.078, 8.634, 11.492], [1.538, 1.024, 11.539], [0.035, 4.446, 11.539], [3.041, 4.446, 11.54], [4.616, 1.102, 11.592], [1.536, 3.528, 13.408], [6.151, 7.942, 13.414], [3.081, 7.942, 13.414], [3.043, 1.677, 13.489], [0.031, 1.677, 13.49], [4.616, 6.038, 13.549], [1.537, 6.085, 13.569], [3.025, 4.13, 13.95], [0.049, 4.13, 13.951], [1.537, 8.487, 14.095], [4.616, 8.452, 14.104], [4.616, 0.94, 15.386], [3.075, 5.284, 15.386], [6.156, 5.284, 15.386], [1.537, 0.926, 15.424], [4.615, 3.38, 15.682], [1.537, 3.389, 15.758], [6.151, 7.727, 15.815], [3.08, 7.727, 15.815], [6.156, 1.47, 16.111], [3.075, 1.47, 16.111], [4.616, 5.811, 16.108], [1.537, 5.828, 16.128], [-0.006, 2.592, 17.532], [3.08, 2.592, 17.532], [1.537, 6.932, 17.588], [4.615, 6.933, 17.584], [3.078, 5.028, 17.914], [-0.004, 5.028, 17.915], [4.615, 0.687, 17.926], [1.537, 0.686, 17.943], [1.537, 3.118, 18.263], [4.615, 3.121, 18.253], [3.076, 7.469, 18.309], [6.154, 7.469, 18.309], [1.537, 4.24, 19.694], [4.615, 4.241, 19.693], [3.078, 8.585, 19.74], [-0.004, 8.585, 19.74], [4.615, 6.683, 20.1], [1.537, 6.687, 20.103], [-0.003, 2.327, 20.045], [3.077, 2.327, 20.045], [3.076, 4.783, 20.412], [6.155, 4.783, 20.412], [4.615, 0.415, 20.457], [1.537, 0.409, 20.46]]}}], "notes_on_the_results": {"notes": ["the search could add or remove atoms at the chemical potentials given, as if from a reservoir, and the interface energy includes what that gained; had the two crystals been their only source, with pure elements left over, the same cells would give 3.43 J/m², or less if those elements reacted in turn"]}, "run_times": ["structure search with the learned potential PET-MAD, 3 runs (184 to 213 atoms): 688 to 1,379 s each on 16 vCPUs (AMD EPYC, Intel Xeon).", "r²SCAN relaxation in our DFT code (189 atoms): 138 s on 16 vCPUs (AMD EPYC).", "r²SCAN single point in our DFT code (189 atoms): 481 s on 16 vCPUs (AMD EPYC)."]}